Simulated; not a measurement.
{"formula": "Zr5Si2As2", "space_group": "Cmce", "property": "Bader charges", "method": {"name": "r²SCAN, with Bader's analysis of the density", "program": "our DFT code", "known_error": "In our tests on over 100 crystals, our DFT code's and VASP's mean charges of an element differed by 0.01 e in the median, and by about 0.3 e at most, in perchlorates, where our DFT code's match a calculation with all the electrons."}, "notes": ["Sites are numbered by element in the order of the structure's list, and are given only where an element's atoms differ by 0.05 e or more.", "A Bader charge is not an oxidation state: in a salt it's usually smaller, and in an alloy it also counts how the atoms share the space.", "Our own script averages the atoms' charges, and gives any maximum of the density on a bond between two like atoms of a non-metal or metalloid to those atoms.", "Electrons between the atoms, as in an electride, count as an atom's unless the density has a maximum there."], "structure": {"cell": {"a": 13.641, "b": 7.129, "c": 7.066}, "sites": [["Zr", "4a", 0, 0, 0], ["Zr", "16g", 0.1345, 0.1663, 0.3338], ["Si", "8f", 0, 0.1249, 0.6242], ["As", "8d", 0.203, 0, 0]], "relaxed_in": "r²SCAN", "starting_structure": "a calculated one from the Alexandria database"}, "values": {"mean_charges_e": {"Zr": 1.36, "Si": -1.68, "As": -1.71}, "charges_of_unlike_sites_e": {"Zr1": 1.17, "Zr2": 1.41}, "mean_basin_volumes_Å3": {"Zr": 15.3, "Si": 21.9, "As": 25.8}}, "ground_state": {"method": "r²SCAN", "program": "our DFT code", "energy_above_hull_meV_per_atom": 0, "magnetic_order": "none"}, "run_times": {"this_property": ["Our DFT code, r²SCAN single point with Bader charges (18 atoms, 256 k-points): 22 s on 16 vCPUs (AMD EPYC)."]}}